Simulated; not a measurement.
{"formula": "C10H10F6N2O4", "space_group": "P2_1/c", "property": "refractive index and optical absorption", "method": {"name": "r²SCAN+rVV10 by independent particles, moved to HSE06's gap, without excitons, local fields, phonons or spin–orbit coupling", "program": "dft", "known_error": "In our tests on three crystals of molecules or rare-gas atoms the refractive index was 6 to 9% too high, partly because their relaxed cells are denser than the measured ones."}, "notes": ["Local fields, which are strong in a molecule or a molecular ion, would lower the index most along its bonds, and can halve the birefringence, though they hardly changed a carbonate's.", "The onsets rest on HSE06's gap, which is too narrow in such crystals, and leave out excitons, which lower a real edge and so take back much of that error, or reverse it. In our two tests, that gap lay 0.3 and 0.4 eV above the measured edge of absorption.", "The remaining notes are on the crystal's structure and ground state.", "In a crystal of molecules, the gap in r²SCAN+rVV10 was typically 35 to 45% narrower than by G₀W₀ in our tests."], "values": {"refractive_index_at_long_wavelengths": 1.57, "electronic_permittivity": 2.47, "refractive_index_at_589_nm": 1.59, "refractive_index_at_589_nm_by_polarisation": {"at 24° from c": 1.51, "along b": 1.63, "at 13° from a": 1.63}, "birefringence_at_long_wavelengths": 0.108, "birefringence_at_589_nm": 0.118, "abbe_number": 38, "onset_of_direct_absorption_at_1_per_μm_eV": 5.75, "onset_above_band_gap_eV": 0.02, "onset_of_direct_absorption_at_10_per_μm_eV": 5.79, "direct_absorption_at_589_nm_per_μm": 0, "efficiency_of_an_ideal_solar_cell_0.5_μm_thick_by_direct_absorption_percent": 0.0}, "structure": {"cell": {"a": 5.934, "b": 15.772, "c": 6.997, "beta": 101.01}, "sites": [["C", "4e", 0.0025, 0.0784, 0.4161], ["C", "4e", 0.1553, 0.5619, 0.9658], ["C", "4e", 0.1578, 0.0175, 0.3805], ["C", "4e", 0.429, 0.134, 0.9342], ["C", "4e", 0.4414, 0.7184, 0.5807], ["H", "4e", 0.0827, 0.7064, 0.101], ["H", "4e", 0.0814, 0.6636, 0.3156], ["H", "4e", 0.1708, 0.1845, 0.3329], ["H", "4e", 0.2767, 0.6103, 0.9426], ["H", "4e", 0.2816, 0.0319, 0.2896], ["O", "4e", 0.2283, 0.7142, 0.5215], ["O", "4e", 0.4453, 0.2207, 0.341], ["N", "4e", 0.0048, 0.1618, 0.3288], ["F", "4e", 0.2127, 0.146, 0.9593], ["F", "4e", 0.4171, 0.0907, 0.7659], ["F", "4e", 0.4644, 0.584, 0.4219]], "relaxed_in": "r²SCAN+rVV10", "starting_structure": "a measured one from the Crystallography Open Database"}, "ground_state": {"method": "r²SCAN+rVV10", "program": "dft", "energy_above_hull_meV_per_atom": 212, "magnetic_order": "none"}, "notes_on_the_results": {"notes": ["Every transition is moved up by 0.96 eV, which makes the least direct gap 5.75 eV, as in HSE06. That is also its band gap, to within 0.02 eV.", "The transition across r²SCAN+rVV10's least direct gap, at Γ, is weak: its Kane energy 2|p|²/m is 0.64 eV, as a mean over polarisations. The first transition at that point whose mean Kane energy is 1 eV or more lies 0.33 eV higher. But absorption is strong just above that gap, so the transition across the least direct gap doesn't describe the edge.", "The polarisations' onsets lie close together: their spread, from where one reaches 1 per μm to where all do, is 0.08 eV.", "Up to 13 eV, the mean ε₂, smoothed by 0.1 eV, has peaks of 4.3 at 6.3 eV, 1.4 at 7.5 eV and 1.0 at 10.5 eV.", "The remaining notes are on the crystal's structure and ground state.", "Its volume ends 5% smaller than in the measured structure from which it began. The calculation leaves out thermal and zero-point expansion."]}, "run_times": {"this_property": ["HSE06 single point with band energies (64 atoms, 10 k-points, bands at 10 k-points): 85 s on 16 vCPUs (Intel Xeon).", "r²SCAN+rVV10 single point with independent-particle optics (64 atoms, 30 k-points, 281 bands, k·p interpolation between the k-points): 83 s on 16 vCPUs (Intel Xeon).", "r²SCAN+rVV10 single point with independent-particle optics (64 atoms, 30 k-points, 1 k-point for the optics, 104 empty bands): 50 s on 16 vCPUs (AMD EPYC).", "Together these used 58 vCPU-minutes."]}}